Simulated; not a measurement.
{"formula": "BeSnAsP", "space_group": "I2_12_12_1", "property": "point defect", "of": {"defect": "Sb on Sn's site"}, "method": {"name": "DD-RSH-CAM supercell at one k-point, with the atoms held where r²SCAN left them after a search in PBEsol, and corrected for its size", "program": "VASP 6.6.1, with our DFT code for the band gap and the permittivities, and pydefect 0.10.1 for the correction", "known_error": "Seventeen donors' levels were 0.19 eV from measured ones on average, but the six deeper than 0.1 eV were 0.4 off and the worst 1.7."}, "notes": ["Charges from +1 to −1 were calculated, in a supercell of 48 atoms whose images lie 10.3 Å apart. There, at one mean-value k-point, away from Γ, VASP relaxed eleven defect structures with PBEsol, and then, with r²SCAN, the best at each charge that the defect held. A relaxation stops, often at its first step in the second functional, once it is predicted to gain under 4 meV more in the first or 8 meV in the second, and that gain is counted. One that runs out of steps may have up to 50 meV left. The size correction (after Kumagai and Oba) uses a static permittivity of 12.4 to 12.6 by axis.", "Only the nearest neighbours are listed, so longer bonds may be left out."], "caution": "Some of these results are doubtful; see the notes after them.", "values": {"host_band_gap_eV": 1.4, "stable_charges": [1, 0, -1], "transition_levels": [{"charges": "+1/0", "above_valence_band_eV": 1.11, "below_conduction_band_eV": 0.29}, {"charges": "0/-1", "above_valence_band_eV": 1.38, "below_conduction_band_eV": 0.02}]}, "structure": {"cell": {"a": 5.509, "b": 5.508, "c": 11.087}, "sites": [["Be", "4c", 0, 0.25, 0.1321], ["Sn", "4c", 0, 0.25, 0.6268], ["As", "4b", 0.25, 0.443, 0], ["P", "4a", 0.2026, 0, 0.25]], "relaxed_in": "r²SCAN", "starting_structure": "a calculated one from the Open Quantum Materials Database"}, "ground_state": {"method": "r²SCAN", "program": "our DFT code", "energy_above_hull_meV_per_atom": 8, "magnetic_order": "none"}, "notes_on_the_results": {"notes": ["VASP then ran DD-RSH-CAM on three of the defect's structures and on the perfect cell, with the atoms held. Those are the states that were stable in r²SCAN or might become so, and the hybrid hasn't tested any other charge. The valence-band top is the perfect cell's highest level, moved by r²SCAN's step from its k-point to the true top, and the gap of 1.4 eV is DD-RSH-CAM's by our DFT code. These values leave out spin–orbit coupling, which narrows the ground state's gap by 0.04 eV. DD-RSH-CAM's share of exact exchange falls from 100% at short range to 9% at long range, which is the inverse of the crystal's electronic permittivity, and is half way between at 0.4 Å.", "As the Fermi level rises through the gap, the defect's charge goes from +1 to 0, then −1. (+1/0) lies 1.11 eV above the valence-band top and 0.29 eV below the conduction-band bottom. (0/−1) lies 1.38 eV above the valence-band top and 0.02 eV below the conduction-band bottom.", "Counting from the valence-band top, the study from r²SCAN's energies, in HSE06's gap of 1.4 eV, has (+1/0) at 0.96 eV; (0/−1) at 1.29 eV. That puts (+1/0) 0.42 eV and (0/−1) 0.09 eV below HSE06's conduction-band bottom. Not all of that study's levels are settled.", "At a charge of +1, it has 2 P at 2.54 Å and 2 As at 2.61 Å, where Sn had 2 P at 2.54 Å and 2 As at 2.59 Å. At a charge of 0, with one unpaired electron and 79% of the atoms' spin on two P, one Sb and two As, it has 2 P at 2.65 Å and 2 As at 2.66 Å, where Sn had 2 P at 2.54 Å and 2 As at 2.59 Å. At a charge of −1, it has 2 As at 2.70 Å and 2 P at 2.73 Å, where Sn had 2 P at 2.54 Å and 2 As at 2.59 Å.", "The level (0/−1) lies so near the conduction-band bottom that the charge −1 may not be stable.", "The remaining notes are on the crystal's structure and ground state.", "At its size, the gap in r²SCAN is typically 20 to 40% too narrow, by our tests, and can be under half the real one."]}, "run_times": {"this_property": ["Our DFT code, r²SCAN DFPT permittivity and Born charges with their ground state (8 atoms, 128 k-points, 432-point k-mesh for the density and further k-points of its own for the field's response): 2.7 min on 16 vCPUs (AMD EPYC).", "Our DFT code, RPA@r²SCAN dielectric matrix at one q-point with its ground state (8 atoms, 4 k-points, 702 empty bands, 150 eV screening cutoff): 13 s on 16 vCPUs (AMD EPYC).", "Our DFT code, DD-RSH-CAM single point (8 atoms, 5×5×5 k-mesh): 58 s on 16 vCPUs (AMD EPYC).", "Our DFT code, DD-RSH-CAM's screened stand-in single point with band energies (8 atoms, 5×5×5 k-mesh, bands at 4 k-points): 1.8 min on 16 vCPUs (AMD EPYC).", "Our DFT code, r²SCAN single point (8 atoms, 48 k-points): 8 s on 4 vCPUs (AMD EPYC).", "Our DFT code, HSE06 single point with band energies (8 atoms, 5×5×5 k-mesh, bands at 4 k-points): 99 s on 16 vCPUs (AMD EPYC).", "Our DFT code, r²SCAN single point with band energies (8 atoms, 128 k-points, bands at 4 k-points): 10 s on 4 vCPUs (AMD EPYC).", "Our DFT code, r²SCAN DFPT Γ-point phonons, permittivity and Born charges with their ground state (8 atoms, 128 k-points, 432-point k-mesh for the density and further k-points of its own for the field's response): 3.2 min on 16 vCPUs (AMD EPYC).", "pydefect, finite-size charge corrections, 13 runs: 2 to 3 s each on 4 vCPUs, summing to 30 s.", "Its runs, timed or not, include those on the perfect crystal, and the semilocal search for the defect's structures."]}}